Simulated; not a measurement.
{"formula": "NaTlCd2Br6", "space_group": "C2/c", "property": "relaxed structure and formation energy", "method": {"name": "r²SCAN+rVV10", "program": "our DFT code"}, "notes": ["A learned potential took the relaxation's first steps, and DFT finished it. No distortion of lower symmetry was looked for, except any that an order of spins or orbitals brings, so the crystal may be unstable against one.", "The values with spin–orbit coupling rest on a further run, with no atom moved. All the others leave it out. In our tests on six compounds, our DFT code and VASP differed by 0.01 eV per atom on average in the coupling's effect on the formation energy.", "The hull is built from a list of measured and predicted phases of these elements, in the same method. Most of those were relaxed by a learned potential and then loosely by DFT, which in a few left the potential's cell as it was.", "Without spin–orbit coupling, which lowers free atoms of Tl, Pb, Bi and Po, the cohesive energy is too high.", "A label such as Br1 counts that element's sites, in the structure's order.", "The formation energy is relative to bcc Na, hcp Tl, hcp Cd and solid Br₂.", "Our list of phases has no other structure of this formula, so none was compared.", "Without spin–orbit coupling, the gap in r²SCAN+rVV10 of a halide of Tl or Pb is typically about 10% too narrow."], "values": {"formation_energy_eV_per_atom": -1.092, "energy_above_hull_meV_per_atom": 99, "cohesive_energy_eV_per_atom": 2.6, "band_gap_eV": 3.01, "gap_is_direct": false, "least_direct_gap_eV": 3.15, "density_g_per_cm3": 4.48, "volume_Å3_per_atom": 34.5, "magnetic_order": "none", "formation_energy_with_spin_orbit_eV_per_atom": -1.072, "band_gap_with_spin_orbit_eV": 2.98, "least_direct_gap_with_spin_orbit_eV": 3.12, "dimensions_of_bonding": 3, "is_polar": false, "nearest_neighbours_Å": {"Cd–Br": 2.55, "Na–Br": 2.87, "Tl–Br": 3.18}, "neighbours": {"Na": "6 Br (2 at 2.87, 2 at 2.98 and 2 at 2.99 Å) [NaBr₆ octahedron, angles 82 to 93°]", "Tl": "6 Br (2 at 3.18, 2 at 3.25 and 2 at 3.31 Å) [TlBr₆ octahedron, angles 73 to 102°]", "Cd": "4 Br (1 at 2.55, 1 at 2.59 and 2 at 2.66 Å) [CdBr₄ tetrahedron, angles 104 to 116°]", "Br1": "1 Cd at 2.55 Å, 1 Na at 2.87 Å and 1 Tl at 3.18 Å", "Br2": "1 Cd at 2.59 Å, 1 Na at 2.99 Å and 2 Tl at 3.25 and 3.31 Å", "Br3": "2 Cd at 2.66 Å (113° apart) and 1 Na at 2.98 Å"}, "lowest_mixture_of_other_formulas": [{"formula": "TlCdBr3", "space_group": "Pnma", "share_of_atoms": 0.5, "formation_energy_eV_per_atom": -1.033, "structure_is_from": "the Materials Project"}, {"formula": "CdBr2", "space_group": "P6_3mc", "share_of_atoms": 0.3, "formation_energy_eV_per_atom": -1.048, "structure_is_from": "the Materials Project"}, {"formula": "NaBr", "space_group": "Fm-3m", "share_of_atoms": 0.2, "formation_energy_eV_per_atom": -1.8, "structure_is_from": "the Materials Project"}], "energy_above_that_mixture_meV_per_atom": 99}, "structure": {"cell": {"a": 13.919, "b": 13.588, "c": 7.355, "beta": 97.29}, "sites": [["Na", "4e", 0, 0.2259, 0.25], ["Tl", "4e", 0, 0.5872, 0.25], ["Cd", "8f", 0.1881, 0.0917, 0.7869], ["Br", "8f", 0.1197, 0.2388, 0.597], ["Br", "8f", 0.1254, 0.3915, 0.1517], ["Br", "8f", 0.1305, 0.0751, 0.1173]], "relaxed_in": "r²SCAN+rVV10", "before_relaxation": {"source": "a calculated one from the Alexandria database", "space_group": "C2/c", "cell": {"a": 14.352, "b": 13.997, "c": 7.563, "beta": 99}, "sites": [["Na", "4e", 0, 0.2212, 0.25], ["Tl", "4e", 0, 0.5959, 0.25], ["Cd", "8f", 0.1949, 0.088, 0.7806], ["Br", "8f", 0.1183, 0.2325, 0.5989], ["Br", "8f", 0.121, 0.3967, 0.1617], ["Br", "8f", 0.1374, 0.0743, 0.1042]]}}, "notes_on_the_results": {"notes": ["Through its 6 Br, Na shares edges with 3 Tl, and corners with 8 Cd. Through its 6 Br, Tl shares edges with 3 Na and 2 Tl, and corners with 6 Cd. Through its 4 Br, Cd shares corners with 4 Na, 3 Tl and 2 Cd (Cd–Br–Cd 113°).", "No moments survive from a start with parallel spins.", "The band gap is indirect, from the zone-boundary point k = (1, 0, 0) to Γ. The least direct gap lies at a point near k = (0, 0.4, 0). Here k is in the reciprocal axes of the conventional cell."], "on_the_method": {"known_error": "On compounds with a large volume per atom in our tests, it missed measured formation enthalpies by 0.06 eV per atom and volumes by 1.7% on average. Its competing phases and elements may have used any of our builds. Put on one zero, their energies agreed within 0.13 meV per atom in nine of ten, but about one magnetic run in fifty ended in another state."}}, "run_times": {"relaxation_and_ground_state": ["The learned potential PET-MAD, first guess at the structure, which DFT may not use (20 atoms): 14 s on 4 vCPUs (AMD EPYC).", "Our DFT code, r²SCAN+rVV10 single point (20 atoms, 16 k-points, spin-polarised): 15 s on 16 vCPUs (Intel Xeon).", "Our DFT code, r²SCAN+rVV10 single point (20 atoms, 12 k-points): 29 s on 4 vCPUs (Intel Xeon).", "Our DFT code, r²SCAN+rVV10 relaxation, 2 runs (20 atoms): 23 s (16 k-points, 9 steps) and 28 s (75 k-points, 2 steps) on 16 vCPUs (Intel Xeon).", "Our DFT code, r²SCAN+rVV10 single point with band energies, 2 runs (20 atoms, 16 k-points): 13 s (bands at 28 k-points) and 33 s (bands at 58 k-points) on 16 vCPUs (Intel Xeon).", "Our DFT code, r²SCAN+rVV10+SOC single point with band energies (20 atoms, 12 k-points, bands at 13 k-points): 46 s on 16 vCPUs (Intel Xeon).", "Together these used 45 vCPU-minutes."]}}